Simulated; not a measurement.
{"title": "SiH₂(g) + H* → SiH₃*, at a surface Si atom on H-covered Si(001)-2×1, strained by −1.5% in its plane", "sort": "insertion in a surface bond", "process": "epitaxy on Si from the vapour, or its doping, pretreatment or contamination", "equation": "SiH₂(g) + H* → SiH₃*", "surface": "H-covered Si(001)-2×1, strained by −1.5% in its plane: rows of dimers, eight to a cell. Each dangling bond bears H. The site is a surface Si atom. In the equation, * marks a group on the surface.", "molecules": ["silylene"], "series": [{"series": "insertion in a surface bond, as the strain changes (reaction: SiH₂(g) + H* → SiH₃*; crystal: Si; face: (001)-2×1; cover of the other sites: H; at a surface Si atom)", "what_changes": "the strain", "here": "strained by −1.5% in its plane"}, {"series": "insertion in a surface bond, as the reaction changes (crystal: Si; face: (001)-2×1; cover of the other sites: H; strain: strained by −1.5% in its plane; at a surface Si atom)", "what_changes": "the reaction", "here": "SiH₂(g) + H* → SiH₃*"}], "method": {"slab": "The slab has 7 atomic layers, and was built, before its strain, at the bulk's r²SCAN+rVV10 lattice constants. Its lowest two layers are held, as is the underside's ending of H. The top's reconstruction and cover were chosen, and weren't tested against others. For this record DFT relaxed all but the 64 held atoms of the slab's 160 (Si₁₁₂H₄₈), in a periodic cell of 15.14 by 15.14 Å at 90° (2.29 nm²) that is 27.5 Å high.", "dft": "Plane-wave PAW DFT in our DFT code, with a cutoff of 510 eV (around which the plane waves fade out), the single k-point (0.25, 0.25), Gaussian smearing of 0.02 eV and a dipole correction. Each gas is one molecule in a box, at the same cutoff. Structures were converged on r²SCAN+rVV10's own forces, to 0.03 eV/Å unless a doubt says otherwise, by our optimiser, in which a learned potential only chooses the next point. Each energy is then a single point with a search for lower electronic states, magnetic ones included. The values in HSE06-D3(BJ), rev-vdW-DF2, RPBE and ωB97M-V are such single points on r²SCAN+rVV10's structures, and not those methods' own minima or saddles. RPBE has no dispersion term, so can put a state that dispersion binds, as it does a large adsorbed molecule, far too high.", "search": "Paths were searched with the potential PET-MAD (PET-MAD-S 1.6, learned from r²SCAN without spin), with D3(BJ) added. From 1 choice of reacting atoms it relaxed 127 poses with the bonds half made, tried to climb from 21 of them to saddles, and drove the bonds from 10 other starts, and found 11 paths, repeats included. One of the lowest paths was then tried in DFT. A lower path, or another reaction altogether, may exist. Any barrier between the gas and the path's start wasn't searched for in DFT.", "clusters": "A value “on a cluster” is the slab's in ωB97M-V, plus the named method's less ωB97M-V's on H12Si5, which is cut from each structure around the reacting atoms, with H on its 8 cut bonds. A gas is its own cluster. Those runs are our DFT code's, all-electron and scalar-relativistic, with the functionals in x2c-TZVPPall with added diffuse functions, and with no counterpoise correction. CCSD(T) is on restricted Hartree–Fock orbitals, with a frozen core and frozen natural orbitals, in x2c-TZVPPall, and MP2 adds the step to x2c-QZVPPall with diffuse functions, without extrapolating. Whatever the cluster leaves out, such as most of a molecule's binding by dispersion, stays the hybrid's. As a test of the cut, the change from r²SCAN+rVV10 to ωB97M-V in the reaction energy differs by 0.05 eV between cluster and slab, or 2% of that value.", "zero_point_terms": "They are harmonic, from the vibrations of 9 atoms at and around the reacting bonds, with all the others held. Each is for r²SCAN+rVV10's own states, and needn't suit a method whose value is between others.", "warnings": "The optimiser's points go through the program's interface for dynamics, which can warn of a trajectory's energy whenever the search jumps to an unrelated structure. A real change of electronic state at a given structure shows against its single point, and is then listed as a doubt."}, "known_errors": ["This sort of step hasn't been checked against measurements. Where 17 of our saddles' energies from the gas were set against experiments, mostly for small molecules on silicon and metals, r²SCAN+rVV10 was off by 0.38 eV on average (70% of their mean size), and too low in 16. On the same structures the error was 0.30 eV (55%) in rev-vdW-DF2, 0.28 eV (51%) in RPBE.", "In 94 random steps of this kind, a second search with two to four times the tries found a path more than 0.1 eV lower, or one with no barrier, in 6, where barriers averaged 1.0 eV. Six slower ones hadn't ended, and neither search can find a mechanism that wasn't among its routes.", "On our structures, mostly of non-metals, VASP's single points repeated 133 of r²SCAN+rVV10's barriers to 0.008 eV on average (1% of their mean size), and 159 reaction energies to 0.012 eV (1%). A finer k-mesh moved such values by under 0.01 eV on average (under 1%), and by 0.17 eV at most.", "Energies are electronic ones, extrapolated to no smearing, with no zero-point, thermal or entropy terms and no spin–orbit coupling. They hold for this slab and coverage, and the slab's size wasn't varied for this case."], "doubts": ["Some of these results are doubtful; see the notes after them."], "reacting_bonds": {"site_and_mechanism": "the Si atom enters the Si–H bond", "bonds_to_form": ["Si161–Si11", "Si161–H159"], "bonds_to_break": ["Si11–H159"]}, "outcome": "No barrier was found along this path. DFT followed it downhill to the reacted state. It starts 0.13 eV below the reactants apart, with the gas's nearest atom 3.4 Å from one of the surface's.", "values": [{"quantity": "barrier from the path's start to its end", "definition": "No saddle was found, in r²SCAN+rVV10. The other methods didn't test that.", "eV": {"r²SCAN+rVV10": 0.0}}, {"quantity": "reaction energy", "definition": "The energy of the path's end less that of the reactants apart. It's negative where the step releases energy. The product is the minimum in which this path ends, and may not be the lowest.", "eV": {"r²SCAN+rVV10": -2.98, "CCSD(T) on a cluster": -2.74, "HSE06-D3(BJ)": -3.04, "rev-vdW-DF2": -2.75, "RPBE": -2.46, "ωB97M-V": -2.68}, "agreement": "The slab's 4 methods with dispersion agree on the sign, and span 0.36 eV, or 12% of r²SCAN+rVV10's value. RPBE, without dispersion, has the same sign as r²SCAN+rVV10.", "zero_point_term_to_add_eV": {"r²SCAN+rVV10": 0.15}}], "states": {"about": "All of these are r²SCAN+rVV10's, unless a key names another method. An atom's number is its place in the cell, and a bonded neighbour is any atom within about 1.3 times the sum of the covalent radii, which at a saddle can be a mere contact. Energies count from the surface before the step, with any arriving gas far away. Stiff vibrations are the harmonic ones above 1300 cm⁻¹, of the atoms around the reacting bonds alone. Bader's charges are left out where their basins were doubtful, and on a slab with covalent bonds between like atoms, where their signs can mislead. Löwdin's are on another scale, and are too positive by the electrons that their orbitals miss, as their mean shows. A slab's gap and edges are those of the whole thin slab at its k-points, surface states and underside included, so they aren't the material's own. Those points omit Γ, so they can overstate even the slab's gap, and serve only to compare states. Where a molecule has no bound empty level, its LUMO is a state of its box. The dipole is the whole cell's, and is positive where its positive end is on top.", "in_order": [{"state": "the surface before the step", "is": "a minimum", "lengths_Å": {"Si11–H159": 1.49}, "stiff_vibrations_per_cm": [2156, 2163], "bonded_neighbours_Å": {"Si11": "H159 1.49, Si23 2.34, Si27 2.34, Si12 2.40", "H159": "Si11 1.49"}, "loewdin_charges_e": {"Si11": 0.15, "H159": -0.04, "mean of all atoms": 0.04}, "gap_eV": {"r²SCAN+rVV10": 1.93, "HSE06-D3(BJ)": 2.41}, "band_edges_from_the_vacuum_eV": {"r²SCAN+rVV10": {"highest_filled": -5.28, "lowest_empty": -3.35}, "HSE06-D3(BJ)": {"highest_filled": -5.54, "lowest_empty": -3.13}}, "dipole_e_Å": 0.24}, {"state": "the arriving gas", "is": "a molecule of SiH₂", "stiff_vibrations_per_cm": [2040, 2044], "bonded_neighbours_Å": {"Si161": "H163 1.52, H162 1.52"}, "loewdin_charges_e": {"Si161": 0.29, "mean of all atoms": 0.05}, "homo_lumo_gap_eV": {"r²SCAN+rVV10": 2.58, "HSE06-D3(BJ)": 3.01}}, {"state": "the path's start", "is": "no minimum, but the point from which DFT's free relaxation began, as the potential's search placed it", "energy_eV": -0.13, "lengths_Å": {"Si161–Si11": 4.41, "Si161–H159": 3.37, "Si11–H159": 1.5}}, {"state": "the path's end", "is": "a minimum", "energy_eV": -2.98, "lengths_Å": {"Si161–Si11": 2.33, "Si161–H159": 1.49, "Si11–H159": 3.19}, "stiff_vibrations_per_cm": [2154, 2203, 2213, 2214], "bonded_neighbours_Å": {"Si11": "Si161 2.33, Si23 2.34, Si27 2.34, Si12 2.40", "H159": "Si161 1.49", "Si161": "H162 1.49, H163 1.49, H159 1.49, Si11 2.33"}, "loewdin_charges_e": {"Si11": 0.0, "H159": -0.07, "Si161": 0.41, "mean of all atoms": 0.04}, "gap_eV": {"r²SCAN+rVV10": 1.93, "HSE06-D3(BJ)": 2.41}, "dipole_e_Å": 0.23}]}, "structures": {"about": "Positions in Å of the reacting groups and the atoms that hold them, with the vacuum along +z. The slab is periodic in its plane, so two bonded atoms may be printed a cell apart. The minima and saddles are r²SCAN+rVV10's.", "the path's start": "Si11 8.27 7.57 15.11; Si12 10.67 7.57 15.11; Si23 7.67 5.68 13.86; Si27 7.67 9.46 13.87; H159 7.72 7.56 16.51; Si161 9.11 5.99 19.15; H162 9.41 7.29 19.88; H163 8.04 5.62 20.17", "the path's end": "Si11 8.27 7.57 15.10; Si12 10.67 7.57 15.08; Si23 7.67 5.68 13.85; Si27 7.67 9.46 13.85; H159 6.01 7.50 17.35; Si161 7.49 7.54 17.31; H162 7.96 8.75 18.02; H163 8.02 6.34 18.00"}, "notes_on_the_results": {"doubts": ["The single point of the arriving gas has a force of 0.24 eV/Å, where the run that made its structure had 0.01."]}, "run_times": ["relaxations with the learned potential PET-MAD and D3(BJ) (160 atoms): 22 s on 8 vCPUs (AMD EPYC).", "search for the step's paths with the learned potential PET-MAD and D3(BJ) (163 atoms): 4,412 s on 16 vCPUs (AMD EPYC).", "r²SCAN+rVV10 relaxation in our DFT code, with the learned potential PET-MAD choosing the steps, 3 runs (160 to 163 atoms): 60 to 201 s each on 16 vCPUs (AMD EPYC).", "r²SCAN+rVV10 single point in our DFT code, with a search for lower electronic states, 5 runs (160 to 163 atoms): 83 to 445 s each on 16 vCPUs (AMD EPYC).", "r²SCAN+rVV10 relaxation of a molecule in our DFT code, with the learned potential PET-MAD choosing the steps (3 atoms): 16 s on 8 vCPUs (AMD EPYC).", "r²SCAN+rVV10 single point of a molecule in our DFT code, with a search for lower electronic states (3 atoms): 55 s on 8 vCPUs (AMD EPYC).", "r²SCAN+rVV10 search for saddles and their ends in our DFT code, with the learned potential PET-MAD choosing the steps (163 atoms): 381 s on 16 vCPUs (AMD EPYC).", "rev-vdW-DF2 single point of a molecule in our DFT code, with a search for lower electronic states (3 atoms): 14 s on 8 vCPUs (AMD EPYC).", "RPBE single point of a molecule in our DFT code, with a search for lower electronic states (3 atoms): 8 s on 8 vCPUs (AMD EPYC).", "HSE06-D3(BJ) single point of a molecule in our DFT code, with a search for lower electronic states (3 atoms): 20 s on 8 vCPUs (AMD EPYC).", "ωB97M-V single point of a molecule in our DFT code, with a search for lower electronic states (3 atoms): 45 s on 8 vCPUs (AMD EPYC).", "rev-vdW-DF2 single point in our DFT code, with a search for lower electronic states, 2 runs (160 to 163 atoms): 51 to 58 s each on 16 vCPUs (AMD EPYC).", "RPBE single point in our DFT code, with a search for lower electronic states, 2 runs (160 to 163 atoms): 47 to 61 s each on 16 vCPUs (AMD EPYC).", "HSE06-D3(BJ) single point in our DFT code, with a search for lower electronic states, 2 runs (160 to 163 atoms): 19 to 27 s each on one H200.", "ωB97M-V single point in our DFT code, with a search for lower electronic states, 2 runs (160 to 163 atoms): 63 to 76 s each on one H200.", "r²SCAN+rVV10 force constants by finite differences in our DFT code, 2 runs (160 to 163 atoms): 310 to 484 s each on 16 vCPUs (AMD EPYC).", "r²SCAN+rVV10 force constants by finite differences in our DFT code (3 atoms): 43 s on 8 vCPUs (AMD EPYC).", "single points of a molecule or a capped cluster in HSE06-D3(BJ), ωB97M-V, r²SCAN+rVV10, in a triple-zeta basis, in our DFT code, 3 runs (3 to 17 atoms): 4 to 8 s each on 8 vCPUs (AMD EPYC).", "CCSD(T) of a molecule or a capped cluster in a triple-zeta basis, with MP2 in a quadruple-zeta one, in our DFT code, 3 runs (3 to 17 atoms): 5 to 60 s each on 8 vCPUs (AMD EPYC)."]}